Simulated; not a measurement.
{"formula": "BiCrCl6", "space_group": "C2", "property": "band gap", "method": {"name": "HSE06, without phonons or spin–orbit coupling, but for the values that name the coupling", "program": "dft", "known_error": "In our tests on 44 magnetic insulators of 3d metals, HSE06 missed the measured gap, mostly an edge of absorption, by 0.7 eV on average, and was usually too wide."}, "notes": ["Whether the gap is direct is judged in the zone of the magnetic cell, which is twice as large as the crystal's primitive cell and folds its bands.", "Excitations within a partly filled d shell can absorb light far below this gap.", "That is with the moments along c, and is only an estimate, since a magnet's band edges may be other states in the two methods.", "The remaining notes are on the crystal's structure and ground state.", "r²SCAN+U+rVV10 can choose the wrong magnetic order, or give one to a crystal that really has none."], "structure": {"cell": {"a": 6.504, "b": 11.319, "c": 6.182, "beta": 110.58}, "sites": [["Bi", "2a", 0, 0, 0], ["Cr", "2a", 0, 0.3317, 0], ["Cl", "4c", 0.2182, 0.3297, 0.7656], ["Cl", "4c", 0.2269, 0.1868, 0.2464], ["Cl", "4c", 0.2246, 0.4792, 0.2434]], "relaxed_in": "r²SCAN+U+rVV10 (U = 1 eV on Cr)", "starting_structure": "a calculated one from the Open Quantum Materials Database"}, "values": {"band_gap_eV": 3.46, "gap_type": "indirect", "least_direct_gap_eV": 3.53, "band_gap_with_spin_orbit_eV": 3.4, "sizes_of_the_largest_moments_within_atomic_spheres_μB": {"Cr": 2.76}}, "ground_state": {"method": "r²SCAN+U+rVV10", "program": "dft", "energy_above_hull_meV_per_atom": 30, "band_gap_eV": 2.5, "band_gap_with_spin_orbit_eV": 2.45, "magnetic_order": "antiferromagnetic"}, "notes_on_the_results": {"notes": ["The gap with spin–orbit coupling is HSE06's, less the 0.06 eV that the coupling takes from the gap in r²SCAN+U+rVV10 on this structure."]}, "run_times": {"this_property": ["HSE06 single point with band energies (16 atoms, 24 k-points, bands at 6 k-points, spin-polarised): 1.9 min on 16 vCPUs (Intel Xeon)."]}}